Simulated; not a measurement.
{"formula": "Ba8RhAs3Cl4", "space_group": "R-3m", "property": "spin–orbit splittings at the band edges", "method": {"name": "r²SCAN with spin–orbit coupling", "program": "dft", "known_error": "In our tests on 11 semiconductors with no atom heavier than tellurium, r²SCAN's split-off energies were typically 5% under the measured ones (in Carrier and Wei, arXiv:cond-mat/0403409), while its gaps are usually too narrow, and its spin splittings have had only one test against measurement (Sakano et al., arXiv:1205.3005)."}, "notes": ["The bands, and so the gap, were made self-consistent with spin–orbit coupling, with no atom moved.", "The crystal has an inversion, which with time reversal keeps every level twofold, so no band's spins are split.", "The remaining notes are on the crystal's structure and ground state.", "In our tests on compounds of Rh, Ir, Pd, Pt or Au with oxygen or a halogen, the gap in r²SCAN+rVV10 was typically 30 to 50% narrower than HSE06's, which may itself be too wide."], "structure": {"cell": {"a": 9.305, "c": 22.434}, "sites": [["Ba", "6c", 0, 0, 0.2556], ["Ba", "18h", 0.1621, 0.8379, 0.075], ["Rh", "3a", 0, 0, 0], ["As", "9e", 0.5, 0, 0], ["Cl", "3b", 0, 0, 0.5], ["Cl", "9d", 0.5, 0, 0.5]], "relaxed_in": "r²SCAN+rVV10", "starting_structure": "a calculated one from the Alexandria database"}, "values": {"r²SCAN_gap_without_the_coupling_eV": 1.65, "r²SCAN_gap_with_the_coupling_eV": 1.6, "valence_top_at": "Γ", "conduction_bottom_at": "Γ", "valence_spin_splitting_meV": 0, "valence_spin_splitting_coefficient_α_eV_Å": 0, "conduction_spin_splitting_meV": 0, "conduction_spin_splitting_coefficient_α_eV_Å": 0}, "ground_state": {"method": "r²SCAN+rVV10", "program": "dft", "energy_above_hull_meV_per_atom": 0, "magnetic_order": "none"}, "notes_on_the_results": {"notes": ["Without the coupling, the conduction edge at Γ has three levels within 73 meV. With it, the second pair of levels there lies 15 meV higher than the first, and the third 88 meV higher. The closest fit to one threefold level has a split-off energy of 30 meV. That doesn't count as a value, since unrelated levels can fit so small an energy by chance.", "Without the coupling, the valence edge isn't a threefold level that lies clear of the other bands, so it gets no split-off energy."]}, "run_times": {"this_property": ["r²SCAN single point, 2 runs (16 atoms): 10 s (16 k-points) and 24 s (4×4×4 k-mesh) on 4 vCPUs (Intel Xeon).", "r²SCAN single point with band energies, 2 runs (16 atoms, 16 k-points): 11 s (bands at 31 k-points) and 13 s (bands at 30 k-points) on 16 vCPUs (Intel Xeon).", "r²SCAN+SOC single point with band energies (16 atoms, 16 k-points, with a search for the band edges over many further k-points): 20 s on 16 vCPUs (Intel Xeon).", "Together these used 14 vCPU-minutes."]}}